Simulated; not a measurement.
{"formula": "MgCO3", "space_group": "P321", "property": "Pockels effect", "method": {"name": "r²SCAN perturbation theory for χ⁽²⁾, the Raman tensors, the Born charges and the vibrations at Γ, in a clamped cell at 0 K and at low optical frequency", "program": "The DFT code, with our own scripts for combining those by Veithen, Gonze and Ghosez's formula", "known_error": "In our tests on ten bulk crystals with gaps over 1.5 eV in r²SCAN, a main entry was typically 16% from the measured one and 0.6 to 1.3 times it, but three or four times off against films of AlN and GaN, and other entries were rougher."}, "notes": ["r is in Voigt's notation, with x along a and z along c. Symmetry gives the entries that aren't listed, and all change sign in the inverted crystal.", "Each largest value is over all polarisations of the light and directions of the field. The field's sense, which isn't given, is the one that makes r positive, and its parts' signs follow that.", "A field E changes the refractive index n by −n³rE/2.", "A direction in square brackets is a lattice vector's.", "The remaining notes are on the crystal's structure and ground state.", "The gap in r²SCAN is typically 20 to 30% too narrow, by our tests."], "structure": {"cell": {"a": 4.62, "c": 7.644}, "sites": [["Mg", "1a", 0, 0, 0], ["Mg", "2d", "1/3", "2/3", 0.3366], ["C", "1b", 0, 0, 0.5], ["C", "2d", "1/3", "2/3", 0.8262], ["O", "3f", 0.7221, 0, 0.5], ["O", "6g", 0.0566, 0.3875, 0.8266]], "relaxed_in": "r²SCAN", "starting_structure": "a guess, made by putting other elements into another crystal's structure, and relaxing or resizing it with learned potentials"}, "values": {"largest_r_pm_per_V": 0.63, "largest_n3r_pm_per_V": 2.8, "largest_n3r_over_the_permittivity_along_the_field_pm_per_V": 0.38, "of_the_largest_r": {"light_polarised": "at θ = 62° from z and φ = −30° from x", "field": "along [110]", "electrons_part_pm_per_V": 0.23, "ions_part_pm_per_V": 0.39, "clamped_permittivity_along_the_field": 7.34, "vibrations_that_give_most": [{"frequency_cm-1": 373, "part_pm_per_V": -0.42, "kinetic_energy": "63% on O and 34% on Mg"}, {"frequency_cm-1": 360, "part_pm_per_V": 0.38, "kinetic_energy": "65% on O and 33% on Mg"}, {"frequency_cm-1": 221, "part_pm_per_V": 0.33, "kinetic_energy": "89% on O"}]}, "r_pm_per_V": {"r11": -0.45, "r41": 0.34}, "electrons_parts_pm_per_V": {"r11": -0.3, "r41": 0.0}, "ions_parts_pm_per_V": {"r11": -0.15, "r41": 0.34}, "refractive_indices_for_light_polarised": {"across c": 1.685, "along c": 1.508}}, "measured": ["Measured on MgCO3 (trigonal, R-3c): refractive index 1.7 (at 589 nm, in the basal plane, 293 K).", "Measured on MgCO3 (magnesite, R-3c): refractive index 1.51 (at 589 nm, along c).", "Measured on MgCO3 (magnesite, R-3c): refractive index 1.515 (single crystal, at 589 nm, along c).", "Measured on MgCO3 (magnesite, R-3c): refractive index 1.7 (at 589 nm, in the basal plane, pure).", "Measured on MgCO3 (R-3c): refractive index 1.509 (at 589 nm, along c)."], "ground_state": {"method": "r²SCAN", "program": "dft", "energy_above_hull_meV_per_atom": 28, "magnetic_order": "none"}, "notes_on_the_results": {"notes": ["The electrons' response keeps r²SCAN's own gap, which is about 5.7 eV on its k-mesh, though a mesh can miss the band edges. The cell is clamped, as above its acoustic resonances, so the part that a piezoelectric strain adds is left out.", "The product n³r is largest for about the same light and field as r.", "The ratio of n³r to the clamped permittivity along the field is largest for about the same light and field as r.", "The remaining notes are on the crystal's structure and ground state.", "The crystal lies 28 meV per atom above another structure of this formula, a measured one (COD 9000971) in space group R-3c."]}, "run_times": {"this_property": ["r²SCAN DFPT Raman tensors and χ⁽²⁾ with their ground state (15 atoms, 32 k-points, 75-point k-mesh for the density and further k-points of its own for the field's response): 59 s on 16 vCPUs (Intel Xeon).", "r²SCAN DFPT Γ-point phonons, permittivity and Born charges with their ground state (15 atoms, 75 k-points, further k-points of its own for the field's response): 19 s on 16 vCPUs (Intel Xeon).", "Together these used 21 vCPU-minutes."]}}